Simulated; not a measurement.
{"material": "amorphous SiO₂/largely crystalline HfO₂ with an oxide layer of Eu", "family": "dipole layers between amorphous silica and largely crystalline hafnia", "design": {"dopant": "Eu", "codopant": null, "share": 50}, "added_cations_1e14_per_cm2": {"Eu": 7.26}, "method": "Learned potentials made this structure. NEP89 quenched the two films, and PET-MAD relaxed them, and then, with every mass set to 25 u, melted the middle of the stack at 5000 K, held it at 3200 K for 4.5 ps, cooled it to 1400 K in 9 ps and then to 100 K, and relaxed it. r²SCAN in VASP at 420 eV (PAW, Γ point, dipole correction) then relaxed it for up to 12 steps, towards 0.12 eV/Å. Atoms tagged 0 stayed where the potentials put them, and those tagged 2 moved as one body. A threshold shift is the vacuum step of a blank, which is the same stack with a layer of HfO₂, less this stack's. The learned potential is poor for open 4f shells, so it melted Y in place of Eu, and only the DFT relaxation tells the two apart. There Eu is trivalent, with its 4f electrons held in the core, so their levels are left out of the gap. Our DFT code has no PAW file of Eu, Gd or Yb with 4f in the core, so VASP calculated these cells. The undoped ones are our DFT code's.", "check_against_measurements": "This method missed its check: for six elements, differences between mean shifts were 0.32 V off, where 0.25 was allowed and predicting no change gives 0.44. That supports a large change's direction, and not its size. The other quantities are unchecked. No measured shift was compared for Eu.", "limits": "There is no silicon channel, gate metal or fixed charge, and the layer was put at the interface by hand. The potentials have no explicit long-range electrostatics. PET-MAD's energies favour large dipoles more than r²SCAN's do, so it probably exaggerates differences between layers. The slab's free faces can set its gap. The melt's height is fixed by an assumed volume for each oxide, which the added thickness mostly repeats.", "note": "This is one small glass. Its step scatters from glass to glass by 0.6 to 1.2 V, depending on the layer, so only the mean of many is a prediction. A state's shares are of its weight inside VASP's PAW spheres, and another division would give other shares.", "zero_of_the_shifts": "The blank only adds HfO₂ to HfO₂, which should shift nothing, yet its vacuum step lies 0.26 ± 0.05 V from that of the stack with no layer, for an unknown cause. So the zero of these shifts is unsure by about that much, and those from the blank were mostly more negative than the measured ones.", "threshold_shift_of_all_cells_V": {"mean": -0.406, "standard_error": 0.071, "cells": 128, "mean_from_the_stack_with_no_layer": -0.141}, "r2SCAN": {"vacuum_step_hafnia_less_silica_eV": -1.915, "slab_gap_eV": 3.315, "highest_filled_state_shares": {"O": 0.86, "Si": 0.0, "Hf": 0.0, "Eu": 0.13}, "lowest_empty_state_shares": {"O": 0.15, "Si": 0.0, "Hf": 0.85, "Eu": 0.0}, "threshold_shift_V": 0.949, "largest_force_left_eV_per_angstrom": 0.083, "dopants": {"Eu": {"effective_coordination_number": 5.45, "oxygen_bond_angstrom": 2.332, "share_of_its_oxygens_on_Si": 0.46, "share_of_its_oxygens_on_Hf": 0.46}}, "Si_O_Si_bridges": 43, "oxygens_on_one_Si": 10, "O_O_bonds": 0}, "HSE06_on_that_structure": {"slab_gap_eV": 4.501}, "structure_from_the_learned_potentials": {"cell_angstrom": [10.5, 10.5, 29.0], "elements": "O Si Si Si O O O Si O O O O O O O Si O O Si Si O O Si O O Si O O Si O Si O Si O Si O O O Si O O O O O Si Si O O O Si O O O O Si O O Si O O O O O Si O Si O Si Si Si O O O O Hf O O O Hf Hf O Hf O Hf Hf O O Hf O O O O Hf O O O O Hf Hf O O O Hf O O Hf O O O O Hf O Hf Hf O O Hf Hf Hf O O O O O O O O O Hf O O Hf Hf Hf Hf O O O O Hf O O O O O O Eu Eu O O Eu Eu O Eu O O Eu Eu O O O Eu O O", "tags": "00010101100101010011101101110001011110000001000010010101011110101100010112121211111222221212111212222222112122211212121121221211112122121122211111111111111111111111", "positions_angstrom": [[7.743, 0.365, 5.809], [9.655, 6.299, 8.428], [7.18, 1.645, 6.684], [8.078, 5.609, 10.964], [1.966, 5.513, 6.011], [2.907, 3.842, 10.028], [10.245, 7.582, 7.643], [2.199, 9.35, 10.589], [1.715, 0.323, 11.171], [6.762, 8.245, 5.614], [7.498, 1.3, 8.262], [9.685, 0.451, 10.447], [8.402, 5.485, 7.777], [3.695, 9.186, 11.105], [0.429, 5.288, 8.349], [6.72, 0.289, 13.47], [3.124, 0.401, 7.035], [3.268, 7.054, 7.773], [0.062, 8.394, 12.563], [3.83, 3.505, 11.332], [6.705, 6.516, 10.743], [9.973, 4.476, 6.057], [5.195, 6.361, 11.234], [4.82, 7.359, 12.464], [5.882, 6.712, 7.602], [0.535, 5.612, 13.881], [9.114, 8.819, 11.914], [7.306, 9.984, 10.319], [1.796, 0.036, 7.905], [5.55, 1.588, 6.484], [4.544, 6.226, 8.36], [10.347, 7.025, 13.374], [3.195, 3.532, 8.452], [9.197, 6.409, 10.01], [1.086, 3.207, 12.471], [7.05, 9.811, 14.693], [7.773, 4.078, 10.592], [1.057, 1.199, 8.8], [6.973, 10.341, 8.811], [4.412, 6.795, 5.475], [4.245, 4.676, 7.977], [9.366, 8.758, 5.623], [4.045, 2.17, 8.56], [4.712, 4.885, 11.779], [7.913, 9.271, 6.204], [8.308, 4.665, 6.38], [7.144, 5.593, 5.576], [2.264, 9.379, 8.951], [0.658, 2.299, 13.755], [2.872, 6.86, 6.195], [5.365, 10.351, 8.453], [4.35, 6.61, 9.903], [7.734, 9.245, 7.852], [1.179, 8.326, 11.354], [6.051, 6.814, 5.99], [0.509, 2.62, 11.068], [7.751, 3.126, 6.354], [8.556, 10.209, 11.31], [0.356, 9.522, 13.709], [3.634, 9.315, 13.834], [3.507, 2.123, 18.438], [1.903, 3.441, 7.44], [0.564, 4.709, 12.51], [0.908, 4.65, 6.917], [3.915, 4.23, 16.421], [4.467, 8.972, 12.501], [0.64, 10.018, 6.934], [0.274, 8.526, 6.443], [4.538, 0.976, 7.602], [0.598, 1.207, 10.348], [1.712, 7.989, 5.805], [8.048, 0.662, 12.542], [5.859, 4.521, 14.242], [2.653, 5.961, 21.704], [10.469, 2.51, 19.41], [0.126, 2.466, 21.497], [6.186, 1.747, 13.924], [2.654, 9.461, 21.707], [5.16, 2.585, 19.415], [5.402, 6.003, 19.451], [6.4, 2.47, 17.851], [0.052, 5.954, 19.361], [1.163, 9.341, 17.762], [4.12, 9.46, 23.104], [6.784, 0.717, 22.002], [7.899, 2.468, 21.705], [5.372, 5.966, 21.52], [6.784, 7.715, 22.003], [2.737, 3.127, 12.499], [5.415, 0.714, 23.477], [4.112, 4.453, 19.291], [8.23, 4.217, 23.521], [10.384, 9.52, 19.366], [6.578, 4.193, 19.853], [1.37, 4.124, 19.828], [7.897, 9.466, 21.707], [6.416, 9.366, 17.698], [4.12, 2.46, 23.104], [9.376, 2.465, 23.085], [0.169, 7.715, 23.452], [8.228, 0.718, 23.52], [0.125, 5.964, 21.497], [4.119, 5.96, 23.102], [5.371, 9.466, 21.521], [1.247, 0.757, 19.688], [2.204, 0.704, 17.481], [2.972, 7.71, 23.52], [5.864, 7.197, 15.139], [2.972, 4.21, 23.52], [5.415, 7.712, 23.477], [1.54, 0.71, 21.985], [1.653, 5.944, 17.967], [2.532, 7.87, 18.077], [1.54, 4.21, 21.982], [8.347, 1.1, 16.078], [2.971, 0.71, 23.525], [7.924, 4.312, 18.152], [9.376, 5.964, 23.085], [2.623, 4.09, 17.953], [8.533, 7.694, 15.985], [0.17, 4.212, 23.453], [1.312, 7.752, 19.875], [0.167, 0.715, 23.453], [5.415, 4.214, 23.478], [6.599, 7.754, 19.863], [5.372, 2.467, 21.521], [6.207, 0.703, 19.753], [9.053, 2.574, 17.925], [5.268, 9.334, 19.366], [4.103, 7.508, 19.321], [2.654, 2.459, 21.706], [8.013, 7.655, 17.887], [1.539, 7.711, 21.982], [9.376, 9.464, 23.085], [7.86, 0.821, 18.016], [7.899, 5.966, 21.705], [7.747, 4.026, 16.121], [9.182, 5.868, 17.821], [8.23, 7.715, 23.519], [6.784, 4.216, 22.003], [0.125, 9.465, 21.497], [3.405, 0.652, 15.904], [8.983, 9.582, 17.755], [9.349, 4.262, 19.708], [2.026, 5.831, 14.387], [6.614, 6.011, 17.872], [9.924, 2.728, 15.756], [7.716, 5.917, 14.755], [8.066, 5.519, 12.618], [5.01, 2.459, 11.313], [9.272, 9.693, 15.457], [1.985, 0.46, 14.187], [1.127, 2.714, 17.553], [6.649, 3.434, 12.323], [5.742, 9.951, 12.48], [9.348, 7.723, 19.453], [4.096, 5.928, 14.89], [5.76, 2.987, 15.7], [3.503, 7.601, 16.401], [0.676, 0.678, 15.948], [9.173, 0.753, 19.604], [5.068, 9.058, 15.753], [3.634, 9.797, 18.32], [10.019, 4.867, 14.916]]}, "structure_after_r2SCAN": {"cell_angstrom": [10.5, 10.5, 29.0], "elements": "O Si Si Si O O O Si O O O O O O O Si O O Si Si O O Si O O Si O O Si O Si O Si O Si O O O Si O O O O O Si Si O O O Si O O O O Si O O Si O O O O O Si O Si O Si Si Si O O O O Hf O O O Hf Hf O Hf O Hf Hf O O Hf O O O O Hf O O O O Hf Hf O O O Hf O O Hf O O O O Hf O Hf Hf O O Hf Hf Hf O O O O O O O O O Hf O O Hf Hf Hf Hf O O O O Hf O O O O O O Eu Eu O O Eu Eu O Eu O O Eu Eu O O O Eu O O", "tags": "00010101100101010011101101110001011110000001000010010101011110101100010112121211111222221212111212222222112122211212121121221211112122121122211111111111111111111111", "positions_angstrom": [[7.743, 0.365, 5.809], [9.655, 6.299, 8.428], [7.18, 1.645, 6.684], [8.158, 5.657, 10.955], [1.966, 5.513, 6.011], [2.968, 3.838, 10.049], [10.245, 7.582, 7.643], [2.302, 9.426, 10.587], [1.808, 0.408, 11.145], [6.762, 8.245, 5.614], [7.498, 1.3, 8.262], [9.743, 0.543, 10.432], [8.402, 5.485, 7.777], [3.804, 9.296, 11.134], [0.429, 5.288, 8.349], [6.895, 0.326, 13.458], [3.124, 0.401, 7.035], [3.268, 7.054, 7.773], [0.221, 8.557, 12.577], [3.923, 3.494, 11.33], [6.773, 6.581, 10.943], [9.973, 4.476, 6.057], [5.232, 6.36, 11.278], [4.792, 7.37, 12.484], [5.882, 6.712, 7.602], [0.827, 5.803, 13.821], [9.241, 8.988, 11.992], [7.375, 9.985, 10.308], [1.796, 0.036, 7.905], [5.55, 1.588, 6.484], [4.544, 6.226, 8.36], [10.497, 7.176, 13.384], [3.195, 3.532, 8.452], [9.222, 6.494, 9.991], [1.191, 3.303, 12.436], [7.468, 9.931, 14.645], [7.77, 4.178, 10.464], [1.057, 1.199, 8.8], [6.973, 10.341, 8.811], [4.412, 6.795, 5.475], [4.245, 4.676, 7.977], [9.366, 8.758, 5.623], [4.045, 2.17, 8.56], [4.747, 4.886, 11.831], [7.913, 9.271, 6.204], [8.308, 4.665, 6.38], [7.144, 5.593, 5.576], [2.264, 9.379, 8.951], [0.705, 2.426, 13.712], [2.872, 6.86, 6.195], [5.365, 10.351, 8.453], [4.44, 6.595, 9.912], [7.734, 9.245, 7.852], [1.289, 8.399, 11.345], [6.051, 6.814, 5.99], [0.583, 2.71, 11.049], [7.751, 3.126, 6.354], [8.622, 10.297, 11.276], [0.631, 9.701, 13.662], [3.802, 9.411, 13.873], [3.994, 2.306, 18.469], [1.903, 3.441, 7.44], [0.865, 4.86, 12.468], [0.908, 4.65, 6.917], [4.223, 4.356, 16.391], [4.574, 9.003, 12.527], [0.64, 10.018, 6.934], [0.274, 8.526, 6.443], [4.538, 0.976, 7.602], [0.662, 1.28, 10.35], [1.712, 7.989, 5.805], [8.068, 0.854, 12.413], [6.213, 4.562, 14.224], [3.171, 6.156, 21.714], [10.951, 2.69, 19.441], [0.644, 2.661, 21.507], [6.236, 1.701, 13.97], [3.172, 9.656, 21.717], [5.631, 2.797, 19.45], [5.894, 6.203, 19.48], [6.866, 2.675, 17.93], [0.534, 6.14, 19.383], [1.647, 9.537, 17.789], [4.637, 9.655, 23.114], [7.302, 0.912, 22.012], [8.417, 2.663, 21.715], [5.889, 6.161, 21.53], [7.302, 7.91, 22.013], [2.837, 3.041, 12.498], [5.932, 0.909, 23.487], [4.631, 4.656, 19.242], [8.748, 4.412, 23.531], [10.882, 9.714, 19.391], [7.072, 4.404, 19.89], [1.874, 4.305, 19.87], [8.414, 9.662, 21.717], [6.879, 9.516, 17.732], [4.637, 2.655, 23.114], [9.894, 2.66, 23.095], [0.686, 7.911, 23.462], [8.746, 0.913, 23.53], [0.642, 6.16, 21.507], [4.636, 6.155, 23.112], [5.889, 9.661, 21.531], [1.75, 0.938, 19.718], [2.674, 0.9, 17.479], [3.489, 7.905, 23.53], [6.208, 7.358, 15.001], [3.489, 4.405, 23.53], [5.932, 7.907, 23.487], [2.057, 0.906, 21.995], [2.123, 6.121, 18.022], [3.006, 8.058, 18.118], [2.057, 4.405, 21.992], [8.646, 1.274, 16.159], [3.489, 0.905, 23.535], [8.39, 4.504, 18.183], [9.894, 6.159, 23.095], [3.072, 4.264, 18.003], [8.881, 7.859, 16.054], [0.688, 4.407, 23.463], [1.828, 7.95, 19.902], [0.685, 0.91, 23.463], [5.932, 4.409, 23.488], [7.1, 7.95, 19.886], [5.89, 2.662, 21.531], [6.706, 0.883, 19.768], [9.488, 2.743, 18.007], [5.747, 9.516, 19.372], [4.608, 7.705, 19.322], [3.172, 2.654, 21.716], [8.49, 7.837, 17.961], [2.056, 7.906, 21.992], [9.893, 9.66, 23.095], [8.317, 1.011, 18.112], [8.416, 6.161, 21.715], [8.152, 4.196, 16.18], [9.654, 6.055, 17.871], [8.747, 7.91, 23.529], [7.302, 4.411, 22.013], [0.642, 9.66, 21.507], [3.847, 0.903, 15.9], [9.437, 9.772, 17.84], [9.853, 4.448, 19.725], [2.31, 6.12, 14.271], [7.084, 6.206, 17.904], [10.28, 2.937, 15.792], [8.086, 6.051, 14.713], [8.387, 5.458, 12.562], [5.111, 2.457, 11.281], [9.635, 9.854, 15.474], [2.335, 0.701, 14.123], [1.589, 2.885, 17.62], [6.847, 3.381, 12.281], [5.942, 9.857, 12.562], [9.874, 7.908, 19.491], [4.421, 6.057, 14.804], [6.074, 3.049, 15.763], [3.922, 7.698, 16.445], [1.128, 0.881, 15.98], [9.687, 0.942, 19.664], [5.443, 9.219, 15.784], [4.134, 9.966, 18.277], [10.388, 5.047, 14.907]]}, "run_times": ["melt and quench of 2 cells with the learned potential PET-MAD, 64 runs (164 atoms): 2,331 to 5,099 s each on 4 vCPUs (AMD EPYC, Intel Xeon).", "r²SCAN relaxation in VASP, 128 runs (164 atoms): 930 to 4,250 s each on 16 vCPUs (AMD EPYC, Intel Xeon).", "HSE06 single point in VASP, 4 runs (164 atoms): 1,273 to 1,551 s each on 16 vCPUs (AMD EPYC)."]}